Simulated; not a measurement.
{"material": "amorphous SiO₂/largely crystalline HfO₂ with an oxide layer of 75% P and 25% Zr", "family": "dipole layers between amorphous silica and largely crystalline hafnia", "design": {"dopant": "Zr", "codopant": "P", "share": 75}, "added_cations_1e14_per_cm2": {"P": 5.44, "Zr": 1.81}, "method": "Learned potentials made this structure. NEP89 quenched the two films, and PET-MAD relaxed them, and then, with every mass set to 25 u, melted the middle of the stack at 5000 K, held it at 3200 K for 4.5 ps, cooled it to 1400 K in 9 ps and then to 100 K, and relaxed it. r²SCAN at 500 eV (PAW, Γ point, dipole correction) then relaxed it for up to 12 steps, towards 0.12 eV/Å. Atoms tagged 0 stayed where the potentials put them, and those tagged 2 moved as one body. The undoped stacks' and crystalline oxides' values were calculated beforehand in the DFT code, with the same PAW files. A threshold shift is the vacuum step of a blank, which is the same stack with a layer of HfO₂, less this stack's. In trials with P alone, no chain of bonds joined the silica to the hafnia in 3 of 16 cells. The shift of such a cell is that of two separate faces with the oxide between them, and not of a bonded gate stack.", "check_against_measurements": "This method missed its check: for six elements, differences between mean shifts were 0.32 V off, where 0.25 was allowed and predicting no change gives 0.44. That supports a large change's direction, and not its size. The other quantities are unchecked. No measured shift was compared for P. No measured shift was compared for Zr.", "limits": "There is no silicon channel, gate metal or fixed charge, and the layer was put at the interface by hand. The potentials have no explicit long-range electrostatics. PET-MAD's energies favour large dipoles more than r²SCAN's do, so it probably exaggerates differences between layers. The slab's free faces can set its gap. The melt's height is fixed by an assumed volume for each oxide, which the added thickness mostly repeats.", "note": "This is one small glass. Its step scatters from glass to glass by 0.6 to 1.2 V, depending on the layer, so only the mean of many is a prediction. A state's shares are as the DFT code divides it among the atoms, and another division would give other shares.", "zero_of_the_shifts": "The blank only adds HfO₂ to HfO₂, which should shift nothing, yet its vacuum step lies 0.26 ± 0.05 V from that of the stack with no layer, for an unknown cause. So the zero of these shifts is unsure by about that much, and those from the blank were mostly more negative than the measured ones.", "threshold_shift_of_all_cells_V": {"mean": -0.471, "standard_error": 0.108, "cells": 128, "mean_from_the_stack_with_no_layer": -0.206}, "r2SCAN": {"vacuum_step_hafnia_less_silica_eV": -0.104, "slab_gap_eV": 3.407, "highest_filled_state_shares": {"O": 0.96, "Si": 0.0, "Hf": 0.04, "P": 0.0, "Zr": 0.0}, "lowest_empty_state_shares": {"O": 0.33, "Si": 0.0, "Hf": 0.05, "P": 0.01, "Zr": 0.6}, "threshold_shift_V": -1.484, "largest_force_left_eV_per_angstrom": 1.749, "dopants": {"P": {"effective_coordination_number": 3.9, "oxygen_bond_angstrom": 1.54, "share_of_its_oxygens_on_Si": 0.18, "share_of_its_oxygens_on_Hf": 0.5}, "Zr": {"effective_coordination_number": 4.93, "oxygen_bond_angstrom": 2.08, "share_of_its_oxygens_on_Si": 0.2, "share_of_its_oxygens_on_Hf": 0.4}}, "Si_O_Si_bridges": 45, "oxygens_on_one_Si": 6, "O_O_bonds": 0}, "structure_from_the_learned_potentials": {"cell_angstrom": [10.5, 10.5, 30.0], "elements": "O Si O O Si O O O O O O O Si Si O O Si Si O O Si O O O O O O Si Si O Si Si O Si Si Si O Si O O O Si Si O O O O O Si Si O O Si Si O O O O O O Si O O O O Si O O O O Si O O O O Hf O O Hf O O O O O O O Hf O O O O O O Hf O O O O Hf O O O Hf Hf O O Hf Hf O O O O O O O O Hf O Hf O Hf Hf O Hf O Hf O Hf O Hf Hf O Hf O O Hf O Hf Hf O O Hf O Hf P O O O O P O O O P O O O P O O O O Zr O Zr P O P O O O", "tags": "111010100010011100000100100111111011000101011111000100100001010010110010122222112211112221212122112212111122211111121222122221212111212122211211111111111111111111111111111", "positions_angstrom": [[2.25, 5.427, 10.066], [0.607, 7.448, 13.386], [9.803, 2.415, 10.703], [10.174, 3.996, 5.193], [6.051, 1.789, 11.726], [6.128, 1.006, 5.67], [5.725, 1.7, 10.145], [4.032, 7.667, 8.294], [0.287, 7.834, 7.508], [8.171, 8.088, 7.858], [5.35, 0.496, 12.396], [9.475, 1.37, 5.584], [5.433, 10.312, 6.565], [2.85, 4.077, 9.372], [9.939, 8.482, 9.8], [9.746, 0.111, 11.369], [9.619, 8.668, 8.258], [2.504, 10.096, 6.826], [2.319, 4.42, 5.571], [2.261, 8.677, 6.024], [0.765, 8.012, 5.964], [6.898, 6.95, 9.991], [1.303, 0.606, 6.453], [10.314, 9.224, 5.353], [7.93, 8.858, 11.439], [5.412, 8.695, 6.247], [7.575, 3.194, 5.494], [2.68, 6.412, 11.293], [4.619, 9.613, 11.924], [3.918, 3.543, 10.455], [6.919, 7.612, 11.482], [8.758, 1.268, 10.882], [10.219, 4.626, 9.826], [4.936, 7.294, 6.99], [4.23, 4.052, 11.95], [0.484, 3.407, 10.508], [6.409, 2.52, 7.797], [6.594, 1.3, 8.858], [6.242, 6.45, 7.437], [1.648, 2.968, 9.463], [8.523, 5.543, 8.416], [9.506, 9.053, 11.225], [10.264, 0.127, 6.237], [8.065, 0.98, 9.446], [1.067, 3.723, 11.993], [3.343, 9.557, 12.923], [8.98, 6.505, 18.742], [5.536, 8.244, 12.043], [9.132, 2.937, 5.901], [0.816, 5.0, 5.825], [6.099, 10.469, 8.048], [2.706, 7.844, 10.533], [6.217, 2.586, 6.172], [9.75, 4.507, 8.29], [1.712, 6.54, 12.61], [9.269, 3.171, 7.505], [0.504, 5.069, 7.423], [4.152, 6.164, 6.113], [0.719, 6.55, 5.26], [4.318, 9.701, 10.312], [3.755, 4.588, 6.344], [4.056, 5.681, 11.899], [2.544, 9.824, 8.418], [3.454, 4.271, 7.908], [10.448, 8.372, 12.278], [7.463, 6.754, 8.43], [5.589, 3.251, 12.312], [7.639, 1.668, 11.963], [3.888, 0.28, 6.424], [4.923, 3.544, 5.845], [3.391, 8.758, 9.353], [9.679, 10.195, 7.7], [1.645, 0.186, 20.667], [2.844, 2.326, 22.787], [0.118, 2.318, 22.982], [4.248, 7.568, 23.278], [2.876, 0.569, 24.738], [8.127, 0.57, 24.739], [2.587, 5.028, 17.336], [7.596, 6.533, 12.588], [0.112, 5.815, 22.986], [8.122, 4.069, 24.753], [4.576, 1.996, 16.083], [9.283, 0.316, 21.027], [5.88, 3.71, 17.46], [9.332, 7.574, 21.24], [9.495, 4.065, 23.278], [2.872, 4.067, 24.748], [0.437, 0.563, 24.797], [6.722, 4.647, 20.093], [2.835, 5.812, 22.79], [6.642, 0.49, 17.162], [8.085, 5.812, 22.792], [0.254, 4.246, 19.482], [8.094, 2.328, 22.792], [0.118, 9.313, 22.979], [4.069, 0.677, 21.136], [1.599, 1.381, 15.776], [1.585, 2.317, 24.37], [8.124, 7.566, 24.743], [9.507, 8.99, 19.133], [5.683, 7.572, 24.807], [2.099, 8.443, 17.272], [10.341, 2.567, 15.851], [0.846, 3.836, 17.312], [9.427, 4.483, 20.878], [4.248, 4.069, 23.277], [6.836, 2.321, 24.374], [5.364, 9.317, 22.986], [0.61, 2.285, 19.664], [3.995, 5.183, 18.821], [6.733, 9.908, 19.406], [1.674, 4.11, 20.894], [4.114, 3.954, 21.097], [1.542, 5.776, 19.065], [0.433, 7.566, 24.802], [7.989, 6.009, 20.689], [5.688, 0.569, 24.8], [9.5, 7.564, 23.275], [5.681, 4.069, 24.806], [3.23, 9.406, 20.662], [4.254, 0.571, 23.274], [2.872, 7.566, 24.745], [6.832, 5.818, 24.378], [5.369, 2.322, 22.985], [10.498, 0.411, 19.446], [5.361, 5.82, 22.991], [3.003, 5.704, 20.552], [2.842, 9.316, 22.789], [2.495, 2.164, 20.708], [8.053, 9.089, 20.769], [6.792, 7.573, 20.709], [1.584, 9.313, 24.37], [3.824, 7.502, 21.201], [8.094, 9.316, 22.79], [5.299, 3.625, 19.419], [0.43, 4.064, 24.804], [9.505, 0.565, 23.272], [6.834, 9.318, 24.372], [1.536, 10.399, 18.031], [9.37, 0.911, 15.138], [1.58, 5.813, 24.374], [9.512, 1.04, 17.702], [2.994, 1.057, 17.25], [9.371, 7.822, 18.079], [4.502, 10.482, 18.372], [4.04, 4.39, 15.939], [0.203, 7.748, 17.346], [2.592, 6.711, 16.472], [5.972, 0.417, 18.573], [7.749, 5.648, 14.944], [8.566, 3.779, 16.561], [8.348, 8.394, 17.093], [5.175, 3.396, 16.172], [8.833, 3.43, 14.208], [7.995, 8.173, 14.472], [9.837, 6.487, 13.896], [7.926, 4.067, 15.212], [2.781, 8.301, 19.05], [1.045, 3.557, 14.449], [6.059, 1.76, 19.279], [6.393, 3.571, 15.096], [8.45, 10.413, 16.516], [3.106, 9.788, 15.991], [2.118, 10.267, 14.316], [1.729, 3.018, 13.217], [3.253, 2.43, 18.794], [8.291, 6.819, 13.989], [3.199, 3.523, 13.135], [1.134, 8.502, 14.505], [1.717, 1.505, 13.084]]}, "structure_after_r2SCAN": {"cell_angstrom": [10.5, 10.5, 30.0], "elements": "O Si O O Si O O O O O O O Si Si O O Si Si O O Si O O O O O O Si Si O Si Si O Si Si Si O Si O O O Si Si O O O O O Si Si O O Si Si O O O O O O Si O O O O Si O O O O Si O O O O Hf O O Hf O O O O O O O Hf O O O O O O Hf O O O O Hf O O O Hf Hf O O Hf Hf O O O O O O O O Hf O Hf O Hf Hf O Hf O Hf O Hf O Hf Hf O Hf O O Hf O Hf Hf O O Hf O Hf P O O O O P O O O P O O O P O O O O Zr O Zr P O P O O O", "tags": "111010100010011100000100100111111011000101011111000100100001010010110010122222112211112221212122112212111122211111121222122221212111212122211211111111111111111111111111111", "positions_angstrom": [[2.25, 5.379, 10.022], [0.774, 7.31, 13.299], [9.81, 2.226, 10.374], [10.174, 3.996, 5.193], [6.031, 1.74, 11.71], [6.128, 1.006, 5.67], [5.712, 1.706, 10.125], [4.032, 7.667, 8.294], [0.287, 7.834, 7.508], [8.171, 8.088, 7.858], [5.328, 0.439, 12.358], [9.475, 1.37, 5.584], [5.433, 10.312, 6.565], [2.827, 4.019, 9.344], [9.99, 8.534, 9.8], [9.706, 0.074, 11.495], [9.619, 8.668, 8.258], [2.504, 10.096, 6.826], [2.319, 4.42, 5.571], [2.261, 8.677, 6.024], [0.765, 8.012, 5.964], [6.946, 6.931, 9.997], [1.303, 0.606, 6.453], [10.314, 9.224, 5.353], [8.21, 8.553, 11.663], [5.412, 8.695, 6.247], [7.575, 3.194, 5.494], [2.778, 6.365, 11.198], [4.684, 9.526, 11.855], [3.874, 3.456, 10.424], [7.027, 7.487, 11.528], [8.747, 1.181, 10.862], [10.207, 4.562, 9.839], [4.936, 7.294, 6.99], [4.265, 4.034, 11.875], [0.461, 3.274, 10.425], [6.409, 2.52, 7.797], [6.594, 1.3, 8.858], [6.242, 6.45, 7.437], [1.622, 2.933, 9.338], [8.523, 5.543, 8.416], [9.697, 9.003, 11.304], [10.264, 0.127, 6.237], [8.003, 0.806, 9.47], [1.067, 3.428, 11.91], [3.347, 9.291, 12.708], [9.813, 5.678, 18.423], [5.687, 8.231, 12.009], [9.132, 2.937, 5.901], [0.816, 5.0, 5.825], [6.099, 10.469, 8.048], [2.712, 7.807, 10.469], [6.217, 2.586, 6.172], [9.75, 4.507, 8.29], [1.864, 6.399, 12.539], [9.269, 3.171, 7.505], [0.504, 5.069, 7.423], [4.152, 6.164, 6.113], [0.719, 6.55, 5.26], [4.42, 9.628, 10.239], [3.755, 4.588, 6.344], [4.2, 5.667, 11.725], [2.544, 9.824, 8.418], [3.454, 4.271, 7.908], [10.85, 8.478, 12.273], [7.463, 6.754, 8.43], [5.592, 3.21, 12.264], [7.622, 1.598, 11.924], [3.888, 0.28, 6.424], [4.923, 3.544, 5.845], [3.4, 8.754, 9.334], [9.679, 10.195, 7.7], [2.521, -0.716, 20.276], [3.778, 1.393, 22.446], [1.052, 1.385, 22.64], [5.182, 6.635, 22.936], [3.81, -0.364, 24.397], [9.062, -0.363, 24.397], [3.382, 4.382, 17.11], [7.521, 6.324, 12.644], [1.046, 4.882, 22.645], [9.056, 3.136, 24.412], [5.431, 1.223, 15.639], [10.192, -0.574, 20.679], [6.704, 2.926, 17.03], [10.234, 6.675, 20.88], [10.429, 3.132, 22.936], [3.806, 3.134, 24.406], [1.371, -0.37, 24.456], [7.651, 3.774, 19.62], [3.769, 4.879, 22.449], [7.758, -0.425, 16.65], [9.019, 4.88, 22.45], [1.207, 3.422, 19.332], [9.028, 1.396, 22.45], [1.052, 8.38, 22.637], [4.983, -0.276, 20.744], [2.4, 1.02, 15.637], [2.52, 1.384, 24.028], [9.058, 6.633, 24.401], [10.444, 8.138, 18.816], [6.617, 6.64, 24.466], [2.973, 7.763, 16.818], [11.06, 1.869, 15.979], [1.552, 3.202, 17.192], [10.297, 3.581, 20.621], [5.182, 3.136, 22.936], [7.77, 1.388, 24.033], [6.298, 8.384, 22.644], [1.503, 1.439, 19.316], [4.874, 4.275, 18.477], [7.686, 8.998, 18.911], [2.645, 3.162, 20.661], [5.11, 2.994, 20.745], [2.484, 5.004, 18.949], [1.367, 6.633, 24.461], [8.858, 5.129, 20.368], [6.622, -0.364, 24.458], [10.434, 6.631, 22.933], [6.615, 3.136, 24.465], [4.1, 8.485, 20.311], [5.188, -0.362, 22.932], [3.806, 6.633, 24.403], [7.766, 4.885, 24.036], [6.303, 1.388, 22.643], [11.372, -0.413, 19.064], [6.295, 4.888, 22.65], [3.994, 4.75, 20.292], [3.776, 8.383, 22.448], [3.413, 1.221, 20.381], [8.96, 8.207, 20.418], [7.682, 6.699, 20.426], [2.518, 8.38, 24.028], [4.701, 6.584, 20.83], [9.028, 8.383, 22.449], [6.227, 2.709, 19.009], [1.364, 3.132, 24.462], [10.439, -0.368, 22.931], [7.768, 8.385, 24.03], [2.36, 9.651, 17.639], [10.513, 0.194, 14.69], [2.514, 4.88, 24.032], [10.365, 0.216, 17.212], [3.929, 0.283, 16.866], [10.371, 6.947, 17.798], [5.544, 9.698, 17.712], [4.662, 3.534, 15.724], [1.251, 6.742, 17.223], [3.548, 6.003, 16.149], [7.008, -0.468, 18.038], [8.168, 5.266, 14.829], [9.26, 3.036, 15.717], [9.488, 7.545, 16.701], [5.915, 2.655, 15.781], [9.014, 3.463, 13.18], [8.326, 7.865, 14.496], [9.963, 6.313, 13.464], [8.46, 3.626, 14.546], [3.826, 7.656, 18.536], [1.148, 3.064, 14.369], [7.1, 0.882, 18.739], [6.947, 3.056, 14.618], [9.442, 9.42, 15.878], [3.644, 9.224, 15.489], [2.236, 10.037, 14.188], [1.874, 2.772, 13.078], [4.199, 1.51, 18.498], [8.471, 6.503, 13.89], [3.193, 3.609, 13.049], [1.226, 8.147, 14.604], [2.15, 1.304, 12.881]]}, "run_times": ["melt and quench of 2 cells with the learned potential PET-MAD, 64 runs (171 atoms): 2,041 to 5,690 s each on 4 vCPUs (AMD EPYC, Intel Xeon).", "r²SCAN relaxation, 128 runs (171 atoms): 149 to 889 s each on 16 vCPUs (AMD EPYC, Intel Xeon).", "HSE06 single point, 4 runs (171 atoms): 454 to 640 s each on 16 vCPUs (AMD EPYC, Intel Xeon)."]}